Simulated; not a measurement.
{"step": "CH2OH* → CHOH* + H*", "face": "Ru(10-15)", "about": "Part of a network of reactions for the thermal atomic layer deposition of Ru on itself. The slab was cut from the crystal at rev-vdW-DF2's lattice (a = 2.711, c = 4.276 Å), and is 7.2 Å thick, with its lowest 50% of atoms held. It has narrow (0001) terraces, between steps of both close-packed sorts. In rev-vdW-DF2's tests of this slab with Cl, CO and an adatom, a finer k-mesh than the energies' moved an energy of adsorption by up to 0.01 eV (0.6%), a wider cell (where the site was the same) by 0.01 eV (0.6%), and more held layers by 0.13 eV (7.0%), where the percentages are of those energies' mean size.", "method": "Plane-wave PAW DFT in our DFT code. rev-vdW-DF2 made the structures and vibrations, from starts that learned potentials proposed, and r²SCAN+rVV10, optB88-vdW and RPBE are single points on those structures. optB88-vdW is close kin to rev-vdW-DF2, so their agreement shows little, and RPBE has no dispersion, so it binds large fragments too weakly. A star marks what is adsorbed. Each fragment is alone in its cell on a clean face, where a film that grows is crowded and rough. Energies are electronic, with no zero-point energy unless they say so. The slab is Ru80, with its lowest 40 atoms held, in a cell of 1.35 nm² by 22.5 Å, with a dipole correction. Its k-mesh is 2×2 shifted for structures and 3×3 for energies, which are extrapolated from a Gaussian smearing of 0.2 eV. Each energy had a search for lower electronic states. rev-vdW-DF2's also tested for a magnet, and the other methods have spin only where it found one. Wavenumbers are with the slab held still, so by the reduced mass the stretch of a bond to one of its atoms is too low, by up to about half where that atom is much the lighter. Reactants and products are each at their lowest found, and apart, from runs that aren't among those timed here. Atoms count as bonded within 1.22 times the sum of their covalent radii plus 0.1 Å, and hollows of different stacking aren't told apart.", "search": "The learned potential PET-MAD began 18 scans and 40 guesses with the bonds half made, and refined the lowest, which it also tried at 24 other places. Another learned potential climbed from 32 copies of the lowest tops. DFT tried 4 of the lowest paths, and a lower one may exist. Moves between sites and conformers are taken to be faster than the step. One calculator jumped between all these structures, which is the likely cause of any warning on its trajectory's energy.", "known_errors": ["Against 15 barriers of small molecules on Ru, Rh, Ir and NiAl, derived from measurements (three are those of functionals that match molecular beams, one of them RPBE), the mean absolute error was 0.41 eV (46% of the mean size) in rev-vdW-DF2, 0.50 (55%) in r²SCAN+rVV10, 0.35 (39%) in optB88-vdW and 0.16 (18%) in RPBE. On average rev-vdW-DF2 put the 7 from the gas 0.56 eV (77%) too low, the 5 splittings on the surface 0.29 eV (31%) too low and the 3 recombinations 0.28 eV (22%) too high. In rev-vdW-DF2, 29 differences between them of over 0.2 eV (0.87 on average) were 58% off, and 86% had the right sign. So rev-vdW-DF2 missed our pass mark (0.2 eV and 25%, with differences under 50% off and 85% right in sign). RPBE met it. Trends between faces are barely tested. No measured case had a halogen, a precursor or a large ligand, or was on Mo or a silicide.", "A random 162 steps were searched again on PET-MAD alone, about three times as hard and from another seed. In rev-vdW-DF2 its top was over 0.1 eV lower (about 14% of a typical barrier) in 24, and that much higher in 11. Only 10 of the lower ones were converged saddles that lead to the products, and those were at most 0.5 eV lower.", "As a test of the program alone, VASP made r²SCAN+rVV10 single points on the same structures for 1099 steps of smaller fragments without spin. Its barriers differed from our DFT code's by a mean 0.004 eV (0.6% of their mean size), and by at most 0.03."], "outcome": "The top is a saddle that was converged on DFT's forces, with a negative curvature along its mode. DFT relaxations from its two sides gave the structures before and after it. Those could stop at 0.05 eV/Å, so either may be a shelf and no true minimum.", "top_above_the_reactants_eV": {"rev-vdW-DF2": 0.47, "r²SCAN+rVV10": 0.51, "optB88-vdW": 0.52, "RPBE": 0.39, "range": "0.13 eV, 28% of their mean size (0.05 eV without RPBE)"}, "reaction_energy_eV": {"rev-vdW-DF2": -0.15, "r²SCAN+rVV10": -0.16, "optB88-vdW": -0.1, "RPBE": -0.17, "range": "0.07 eV, 48% of their mean size (0.06 eV without RPBE)", "signs": "agree"}, "rates": {"about": "By transition-state theory, at kT/h over the highest in free energy of the top and the two sides, with no tunnelling, diffusion or count of equivalent paths. Where two fragments meet, a constant is per site, and is to be multiplied by both coverages. The adsorbate's atoms vibrate harmonically on a rigid slab, with imaginary modes and those under 50 cm⁻¹ raised to that, which understates the entropy of what is loosely bound.", "°C": [200, 300, 400], "forward": {"rev-vdW-DF2_zero_point_change_to_the_top_eV": -0.16, "rev-vdW-DF2_prefactor_over_the_top_at_300_°C_per_s": "1.6e+13", "log10_rate_constant_per_s": {"rev-vdW-DF2": [9.8, 10.5, 10.9], "r²SCAN+rVV10": [9.3, 10.1, 10.6], "optB88-vdW": [9.3, 10.0, 10.6], "RPBE": [10.6, 11.1, 11.5], "range": [1.3, 1.1, 0.9], "range_without_RPBE": [0.5, 0.5, 0.3]}}, "backward": {"rev-vdW-DF2_zero_point_change_to_the_top_eV": 0.0, "rev-vdW-DF2_prefactor_over_the_top_at_300_°C_per_s": "9.4e+12", "log10_rate_constant_per_s": {"rev-vdW-DF2": [6.4, 7.6, 8.4], "r²SCAN+rVV10": [5.7, 7.0, 8.0], "optB88-vdW": [6.3, 7.5, 8.4], "RPBE": [6.9, 8.0, 8.7], "range": [1.2, 1.0, 0.7], "range_without_RPBE": [0.7, 0.6, 0.4]}}}, "in_rev-vdW-DF2": {"apart": {"CH2OH*": "C to 1 Ru; O to 1 Ru", "CHOH*": "C to 2 Ru", "H*": "H to 2 Ru"}, "along_the_path": {"before": {"eV_against_the_top_on_the_structures_mesh": -0.17, "parting_C1–H3_Å": 1.2, "bonded": "C to 2 Ru; H to 1 Ru"}, "top": {"eV_against_the_top_on_the_structures_mesh": 0.0, "parting_C1–H3_Å": 1.61, "bonded": "C to 2 Ru; H to 1 Ru"}, "after": {"eV_against_the_top_on_the_structures_mesh": -0.57, "parting_C1–H3_Å": 2.73, "bonded": "C to 2 Ru; H to 2 Ru"}}, "at_the_top": {"bonds_to_the_slab_Å": {"C1–Ru(s)": [2.12, 2.19], "H3–Ru(s)": [1.68]}, "own_bonds_Å": {"C1–H2": 1.1, "C1–O4": 1.36, "O4–H5": 0.99}, "bader_charge_e": -0.25, "bader_charges_e": {"C1": 0.31, "H2": 0.06, "H3": -0.1, "O4": -1.06, "H5": 0.54}, "work_function_eV": {"clean": 4.87, "with_it": 4.95}, "d_band_centre_of_the_bonded_atoms_when_clean_eV": -1.32, "largest_move_of_a_slab_atom_Å": 0.11, "wavenumbers_cm-1": "719i 77 108 217 228 430 529 563 952 1085 1176 1347 1784 2950 3336", "structure_Å": "C1 0.00 0.00 1.54; H2 0.70 -0.13 2.39; H3 0.30 1.59 1.58; O4 -1.27 -0.18 2.01; H5 -1.90 -0.13 1.25; Ru(s) 0.66 -1.18 -0.09; Ru(s) 0.34 1.42 -0.09"}}, "run_times": ["a search for a fragment's poses with the learned potential PET-MAD (85 atoms): 248 s on 16 vCPUs (Intel Xeon).", "a search for a step's saddles with the learned potential PET-MAD (85 atoms): 948 s on 16 vCPUs (Intel Xeon).", "rev-vdW-DF2 search for a saddle and its ends in our DFT code, with the learned potential PET-MAD choosing the steps, 2 runs (85 atoms): 558 to 1,089 s each on 16 vCPUs (AMD EPYC).", "rev-vdW-DF2 relaxation of a slab in our DFT code (80 atoms): 45 s on 16 vCPUs (AMD EPYC).", "rev-vdW-DF2 single point on a slab in our DFT code, with a search for lower electronic states, 3 runs (80 to 85 atoms): 29 to 638 s each on 16 vCPUs (AMD EPYC, Intel Xeon).", "r²SCAN+rVV10 single point on a slab in our DFT code, with a search for lower electronic states, 2 runs (80 to 85 atoms): 156 to 492 s each on 16 vCPUs (AMD EPYC, Intel Xeon).", "optB88-vdW single point on a slab in our DFT code, with a search for lower electronic states, 2 runs (80 to 85 atoms): 54 to 57 s each on 16 vCPUs (AMD EPYC).", "RPBE single point on a slab in our DFT code, with a search for lower electronic states, 2 runs (80 to 85 atoms): 37 to 108 s each on 16 vCPUs (AMD EPYC, Intel Xeon).", "searches for saddles and their ends with a learned potential, and not DFT (85 atoms): 22 s on one shared H100.", "rev-vdW-DF2 force constants of an adsorbate by finite differences in our DFT code (85 atoms): 1,183 s on 16 vCPUs (Intel Xeon)."]}